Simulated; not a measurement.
{"formula": "K3FeTa2O9", "space_group": "P-3m1", "property": "magnetic ground state among collinear orders", "method": {"name": "r²SCAN+U (U = 2.5 eV on Fe)", "program": "dft", "known_error": "On oxides and halides with a U in our tests, it told rightly whether a magnet has a net moment or is an antiferromagnet in 158 of 184, missed measured ordered moments by 0.3 μB on average, and gave an order to 10 of 11 that really have none. Its competing phases and elements may have used any of our builds. Put on one zero, their energies agreed within 0.13 meV per atom in nine of ten, but about one magnetic run in fifty ended in another state."}, "notes": ["The moments are spins alone, and a site's is that within a sphere whose radius is about 0.4 of its atom's shortest bond.", "A label such as O1 counts that element's sites, in the structure's order.", "The values with spin–orbit coupling rest on a further run, with no atom moved and the spins started along c. All the others leave it out."], "caution": "Some of these results are doubtful; see the notes after them.", "values": {"magnetic_order": "ferromagnetic", "kind_of_order_is_decided_in_this_method": true, "net_moment_μB_per_formula_unit": 7.0, "magnetisation_T": 0.42, "site_moments_μB": {"Fe": 4.05, "O1": 0.17, "O2": 0.35}, "spin_polarisation_at_fermi_level_percent": -96, "whole_band_gap_of_the_insulating_spin_eV": 4.26, "with_spin_orbit": {"sizes_of_spin_moments_μB": {"Fe": 4.04, "O": {"from": 0.17, "to": 0.35}}, "net_spin_moment_μB_per_formula_unit": 6.99}, "without_it_on_the_same_k_points": {"sizes_of_spin_moments_μB": {"Fe": 4.05, "O": {"from": 0.17, "to": 0.35}}, "net_spin_moment_μB_per_formula_unit": 7.0}, "list_of_orders": [{"order": "parallel spins", "energy_meV_per_magnetic_atom": 0}, {"order": "spins opposed in none of the Fe–Fe pairs at 5.66 Å and half at 6.94 Å", "energy_meV_per_magnetic_atom": 25}, {"order": "spins opposed in none of the Fe–Fe pairs at 5.66 Å and all at 6.94 Å", "energy_meV_per_magnetic_atom": 64}, {"order": "spins opposed in 2/3 of the Fe–Fe pairs at 5.66 Å and all at 6.94 Å", "energy_meV_per_magnetic_atom": 140}]}, "structure": {"cell": {"a": 5.661, "c": 6.944}, "sites": [["K", "1a", 0, 0, 0], ["K", "2d", "1/3", "2/3", 0.336], ["Fe", "1b", 0, 0, 0.5], ["Ta", "2d", "1/3", "2/3", 0.8279], ["O", "3e", 0.5, 0, 0], ["O", "6i", 0.1687, 0.8313, 0.6697]], "relaxed_in": "r²SCAN+U (U = 2.5 eV on Fe)", "starting_structure": "a calculated one from the Alexandria database"}, "ground_state": {"method": "r²SCAN+U", "program": "dft", "energy_above_hull_meV_per_atom": 127}, "notes_on_the_results": {"notes": ["By their coarse meshes of k-points, the list's energies can be several meV off.", "The polarisation is averaged over about 0.1 eV, and is negative since it favours the minority spin.", "This is the lowest state found from eight collinear starts. The list's distances and energies, per Fe, are from rougher runs with fewer k-points, on the structure relaxed from parallel spins. With the two compared states relaxed and with the full k-points, the best other state of short period (spins opposed in none of the pairs at 5.66 Å and all at 6.94 Å) lies 59 meV per Fe higher. An order that turns over less often, as with two layers up and two down, or unevenly, as with one spin in four, lies closer to parallel spins, at +30 meV per Fe with the full k-points, but isn't counted as the best other state. The list leaves out further states, from +142 up.", "The Fe ions lie on a symmetry axis and, by a rough count from the net moment, may have their d level partly filled. Uniform strains that split it led to no clearly lower state, but no run started from a Jahn–Teller distortion that alternates from ion to ion. So r²SCAN+U could have missed a gap that needs such a distortion, or an order of the orbitals or charges.", "The electrons with a U may settle in several states, and this is the lowest that a search found in this cell.", "The ground state's Fermi level lies about 0.5 eV below a gap of about 2.1 eV, with 2 holes between them for every 15 atoms. It is a half-metal, with its gap in the majority spin.", "The crystal comes out as a metal with its U, which suits insulators: a U favours moments, and an order of charges or orbitals that would open a gap can be missed."]}}